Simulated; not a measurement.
{"formula": "BiMg2VO6", "space_group": "Cmcm", "property": "electric field gradients and quadrupole couplings", "method": {"name": "r²SCAN", "program": "dft", "known_error": "In our tests on 74 crystals, 83 quadrupole couplings of various elements lay typically 10% from the measured ones, and within 25% four times in five, though small ones can be far off."}, "notes": ["The gradients are for atoms at rest. Vzz is the tensor's principal value of largest size. A coupling is the size of eQVzz/h, for the isotope's tabulated quadrupole moment Q (Stone, IAEA, INDC(NDS)-0833, 2021, and for Bi arXiv:2503.19488). A site's number counts its element's sites in the structure's order. The gradients are calculated with harder PAW data than usual, which can change the gradients at elements other than Bi by about a tenth.", "Spin–orbit coupling is left out, which can move the gradients at and beside Bi. In our tests it moved some heavy elements' by next to nothing, and Bi's in Bi₂Se₃ by over half.", "The remaining notes are on the crystal's structure and ground state.", "With spin–orbit coupling a gap in r²SCAN is usually too narrow, so it needn't be nearer the real one than the gap without."], "caution": "Some of these results are doubtful; see the notes after them.", "structure": {"cell": {"a": 7.909, "b": 12.311, "c": 5.447}, "sites": [["Bi", "4c", 0, 0.0921, 0.25], ["Mg", "8g", 0.1918, 0.4114, 0.25], ["V", "4c", 0, 0.698, 0.25], ["O", "8e", 0.1692, 0, 0], ["O", "8f", 0, 0.3838, 0.0084], ["O", "8g", 0.1744, 0.7761, 0.25]], "relaxed_in": "r²SCAN", "starting_structure": "a calculated one from the Materials Project"}, "values": {"sites": {"Bi": {"Vzz_1e21_V_per_m2": -37.8, "asymmetry": 0.27, "Vzz_axis": "along b", "isotope": "209Bi", "quadrupole_coupling_size_MHz": 386, "highest_NQR_line_MHz": 64.0}, "Mg": {"Vzz_1e21_V_per_m2": 1.46, "asymmetry": 0.54, "isotope": "25Mg", "quadrupole_coupling_size_MHz": 7.03, "highest_NQR_line_MHz": 2.01}, "V": {"Vzz_1e21_V_per_m2": 0.44, "asymmetry": 0.79, "isotope": "51V", "quadrupole_coupling_size_MHz": 0.547, "highest_NQR_line_MHz": 0.11}, "O1": {"Vzz_1e21_V_per_m2": 5.23, "asymmetry": 0.81, "isotope": "17O", "quadrupole_coupling_size_MHz": 3.24, "highest_NQR_line_MHz": 0.883}, "O2": {"Vzz_1e21_V_per_m2": 2.47, "asymmetry": 0.0, "isotope": "17O", "quadrupole_coupling_size_MHz": 1.53, "highest_NQR_line_MHz": 0.459}, "O3": {"Vzz_1e21_V_per_m2": 1.41, "asymmetry": 0.19, "isotope": "17O", "quadrupole_coupling_size_MHz": 0.874, "highest_NQR_line_MHz": 0.26}}}, "ground_state": {"method": "r²SCAN", "program": "dft", "energy_above_hull_meV_per_atom": 6, "magnetic_order": "none"}, "notes_on_the_results": {"notes": ["By Löwdin's projections, Bi's p orbital along the axis of Vzz holds 0.70 electrons, and the two across it 0.52 each on average. These counts move charge from anions to cations, so they compare only between sites with like neighbours, and to about 0.03 electron. So small an imbalance says little about the gradient.", "Where the asymmetry is near 1, Vzz's sign and axis say little.", "The remaining notes are on the crystal's structure and ground state.", "Without spin–orbit coupling, a wide gap in r²SCAN of an oxide of Bi is typically within about 10% of the measured edge of absorption."]}, "run_times": {"this_property": ["r²SCAN single point with electric field gradients (20 atoms, 175 k-points, 800 eV cutoff): 22 s on 4 vCPUs (AMD EPYC).", "r²SCAN single point (20 atoms, 175 k-points): 17 s on 4 vCPUs (AMD EPYC).", "Together these used 2.6 vCPU-minutes."]}}